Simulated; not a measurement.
{"formula": "LaCrO4Br", "space_group": "C2/m", "property": "band gap", "method": {"name": "HSE06, without phonons or spin–orbit coupling, but for the values that name the coupling", "program": "dft", "known_error": "In our tests on eight compounds of Cr, Fe, Co or Ni without moments, HSE06's gap was always wider than the measured one, by 0.5 to 2.3 eV, about as much as it lay above plain r²SCAN's."}, "notes": ["HSE06's band edges were sought on its k-mesh, at points where the ground state's bands lie at or near their edges, and where its own levels pointed to a narrower gap. So a place that symmetry doesn't fix is usually taken from those bands, and is only rough.", "Coordinates of k are in the reciprocal axes of the conventional cell."], "values": {"band_gap_eV": 1.84, "gap_type": "indirect", "valence_top_at": "zone-boundary point k = (1, 0, 0)", "conduction_bottom_at": "zone-boundary point k = (0, 0, 0.5)", "least_direct_gap_eV": 2.0, "least_direct_gap_at": "near k = (0.3, 0.37, 0.01)", "band_gap_with_spin_orbit_eV": 1.82}, "structure": {"cell": {"a": 10.512, "b": 7.396, "c": 6.916, "beta": 103.83}, "sites": [["La", "4i", 0.235, 0, 0.1348], ["Cr", "4i", 0.3639, 0, 0.7394], ["Br", "4i", 0.0238, 0, 0.7537], ["O", "4i", 0.2908, 0, 0.505], ["O", "4i", 0.4792, 0, 0.2359], ["O", "8j", 0.1806, 0.3243, 0.1408]], "relaxed_in": "r²SCAN", "starting_structure": "a calculated one from the Alexandria database"}, "ground_state": {"method": "r²SCAN", "program": "dft", "energy_above_hull_meV_per_atom": 0, "band_gap_eV": 1.13, "magnetic_order": "none"}, "notes_on_the_results": {"notes": ["The gap with spin–orbit coupling is HSE06's, less the 0.02 eV that the coupling takes from the gap in r²SCAN on this structure."]}, "run_times": {"this_property": ["HSE06 single point with band energies (14 atoms, 75 k-points, bands at 7 k-points): 38 s on 16 vCPUs (Intel Xeon).", "r²SCAN+SOC single point with band energies (14 atoms, 45 k-points, with a search for the band edges over many further k-points): 29 s on 16 vCPUs (Intel Xeon).", "Together these used 18 vCPU-minutes.", "Of these, the runs added for a study of the band edges with spin–orbit coupling (methods run: r²SCAN+SOC) used 7.7 vCPU-minutes.", "A calculation may also rest on runs that weren't added for it."]}}